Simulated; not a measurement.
{"formula": "Cs3Cu2I5", "space_group": "Pnma", "property": "relaxed structure and ground state", "method": {"name": "PBE", "program": "VASP 6.6.1", "in_general": "The crystal is relaxed with density functional theory in VASP, a plane-wave PAW code, using PBE, a GGA functional, with spin. DFT starts from a learned potential's guess (PET-MAD or PET-OMat) where that lies near the starting structure, and from the starting structure too where the guess goes far. A few collinear magnetic orders are tried wherever a moment survives, and the relaxation keeps the starting symmetry unless such an order lowers it. All this is at 0 K, for perfectly ordered crystals, without zero-point energy, spin–orbit coupling, a Hubbard U or long-range dispersion forces. VASP gives the energies, forces and stresses, and our own optimiser moves the atoms and the cell, with the stress corrected for the finite cutoff.", "caveats": ["Spin–orbit coupling, which is left out, may narrow this gap. In our tests on 207 iodides, pooled over methods from PBE and r²SCAN to hybrids and G₀W₀, it took 0.2 eV off the gap in the median, and up to 0.5."]}, "values": {"volume_Å3_per_atom": 45.86, "density_g_per_cm3": 4.2, "formation_energy_eV_per_atom": -1.02, "band_gap_eV": 2.33, "least_direct_gap_eV": 2.33, "magnetic_order": "none"}, "structure": {"cell": {"a": 10.482, "b": 11.867, "c": 14.748}, "sites": [["Cs", "4c", 0.0894, 0.25, 0.0471], ["Cs", "8d", 0.0508, 0.5138, 0.3265], ["Cu", "4c", 0.2091, 0.25, 0.4584], ["Cu", "4c", 0.2436, 0.25, 0.6271], ["I", "4c", 0.1643, 0.25, 0.7892], ["I", "4c", 0.2904, 0.25, 0.2928], ["I", "4c", 0.4638, 0.25, 0.0141], ["I", "8d", 0.1938, 0.563, 0.0507]], "relaxed_in": "PBE", "starting_structure": "a measured one from the Crystallography Open Database", "before_relaxation": {"space_group": "Pnma", "cell": {"a": 10.174, "b": 11.653, "c": 14.362}, "sites": [["Cs", "4c", 0.0948, 0.25, 0.0506], ["Cs", "8d", 0.0524, 0.5103, 0.3217], ["Cu", "4c", 0.2125, 0.25, 0.4527], ["Cu", "4c", 0.2409, 0.25, 0.6299], ["I", "4c", 0.1574, 0.25, 0.7931], ["I", "4c", 0.3012, 0.25, 0.2837], ["I", "4c", 0.4682, 0.25, 0.0108], ["I", "8d", 0.1918, 0.5609, 0.0516]]}}, "measured": ["Measured at an unlisted temperature: a = 10.174 Å, b = 11.653 Å and c = 14.362 Å (Jiang et al., RSC Advances, 2023; COD 7246300). The relaxed volume is 7.7% larger. In the measured cell, the relaxed fractional coordinates put every atom within 0.18 Å of its measured place."], "notes_on_the_results": {"notes": ["Relaxed Cs₃Cu₂I₅: space group Pnma, 40 atoms in the primitive cell, 45.86 Å³ per atom, 4.20 g/cm³", "Neighbours: Cs1 has 8 I at 3.87 to 4.19 Å and 1 Cu at 3.99 Å [CsI₈ triangular dodecahedron]. Cs2 has 9 I at 3.94 to 4.51 Å and 2 Cu at 4.04 and 4.22 Å. Cu1 has 1 Cu at 2.52 Å and 4 I (1 at 2.59, 1 at 2.60 and 2 at 2.80 Å) [CuI₄ tetrahedron, angles 105 to 118°]. Cu2 has 1 Cu at 2.52 Å and 4 I (1 at 2.53, 2 at 2.57 and 1 at 3.60 Å) [CuI₄, with angles of 87, 106, 119 and 120°]. I1 has 1 Cu at 2.53 Å and 5 Cs (1 at 3.88, 2 at 3.98 and 2 at 4.13 Å). I2 has 1 Cu at 2.59 Å and 6 Cs at 3.92 to 4.51 Å. I3 has 2 Cu at 2.60 and 3.60 Å and 5 Cs (2 at 3.94, 1 at 3.95 and 2 at 4.02 Å). I4 has 2 Cu at 2.57 and 2.80 Å (56° apart) and 5 Cs at 3.87 to 4.37 Å.", "Formation energy: −1.020 eV per atom, from bcc Cs (space group Im-3m), fcc Cu (space group Fm-3m) and solid I₂ (space group Cmce).", "Magnetism: no moments survive from a start with parallel spins.", "Band gap (PBE): 2.33 eV, direct, at Γ. Spin–orbit coupling, which is left out, may narrow this gap. In our tests on 207 iodides, pooled over methods from PBE and r²SCAN to hybrids and G₀W₀, it took 0.2 eV off the gap in the median, and up to 0.5."]}, "run_times": {"this_calculation": ["The learned potential PET-MAD, first guess at the structure, which DFT may not use (40 atoms): 18 s on 4 vCPUs (AMD EPYC).", "VASP, PBE single point (40 atoms, 4 k-points, spin-polarised, light settings): 6.5 min on 32 vCPUs (AMD EPYC).", "The learned potential PET-OMat, finite-difference Hessian to precondition DFT's relaxation, 2 runs (40 atoms): 14 to 16 s each on 4 vCPUs (AMD EPYC).", "VASP, PBE relaxation, 2 runs (40 atoms): 23 min (4 k-points, 6 steps) and 24 min (18 k-points, 3 steps) on 32 vCPUs (AMD EPYC).", "VASP, PBE single point with band energies (40 atoms, 8 k-points, bands at 47 k-points): 31 min on 32 vCPUs (Intel Xeon).", "Together these used 45 vCPU-hours."]}}